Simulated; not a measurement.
{"formula": "Cu2MgO4", "space_group": "Imma", "property": "band gap", "method": {"name": "HSE06, without phonons or spin–orbit coupling", "program": "dft", "known_error": "In our tests HSE06 left no gap in two magnets that are measured to have one of about 1 eV or more."}, "notes": ["The calculation keeps the crystal's symmetry, so it could miss a gap that needs orbitals or charges to order, or atoms to pair.", "The remaining notes are on the crystal's structure and ground state.", "Without a U, r²SCAN can turn an insulating oxide or halide with moments into a metal.", "r²SCAN can give a metal moments that are too large, or that the real one lacks, and can choose the wrong order."], "caution": "The crystal's structure or ground state is in some doubt; see the notes after the results.", "values": {"band_gap_eV": 0.0, "sizes_of_the_largest_moments_within_atomic_spheres_μB": {"Cu": 0.82, "O": 0.28}}, "structure": {"cell": {"a": 6.192, "b": 5.976, "c": 7.46}, "sites": [["Cu", "4c", 0.25, 0.25, 0.25], ["Cu", "4e", 0, 0.25, 0.5931], ["Mg", "4a", 0, 0, 0], ["O", "8h", 0, 0.0319, 0.2742], ["O", "8i", 0.2178, 0.25, 0.0006]], "relaxed_in": "r²SCAN", "starting_structure": "a calculated one from the Materials Project"}, "ground_state": {"method": "r²SCAN", "program": "dft", "energy_above_hull_meV_per_atom": 129, "band_gap_eV": 0.0, "magnetic_order": "antiferromagnetic"}, "notes_on_the_results": {"notes": ["The remaining notes are on the crystal's structure and ground state.", "Another structure of this formula, one from the Materials Project in space group I4_1/a, lies 117 meV per atom below the crystal."]}, "run_times": {"this_property": ["HSE06 single point with band energies (28 atoms, 64 k-points, bands at 5 k-points, spin-polarised): 2.3 min on 16 vCPUs (AMD EPYC).", "HSE06 single point with band energies (28 atoms, 64 k-points, bands at 5 k-points, spin-polarised): 2.6 min on 32 vCPUs (Intel Xeon).", "PBEsol+U single point, 2 runs (28 atoms, 8 k-points, spin-polarised): 10 to 11 s each on 4 vCPUs.", "PBEsol+U search for the lowest filling of the orbitals (28 atoms, 8 k-points, spin-polarised, light settings): 2.6 min on 4 vCPUs (Intel Xeon).", "Together these used 2.2 vCPU-hours."]}}